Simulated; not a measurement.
{"formula": "V2CoPtH", "space_group": "P4/mmm", "property": "magnetic ground state among collinear orders", "method": {"name": "r²SCAN", "program": "dft", "known_error": "On metals of V to Ni other than oxides and halides in our tests, it told rightly whether a magnet has a net moment or is an antiferromagnet in 82 of 96, made strong magnets' net moments 14% too large on average, and gave moments to 13 of 22 that have no magnetic order. Its competing phases and elements may have used any of our builds. Put on one zero, their energies agreed within 0.13 meV per atom in nine of ten, but about one magnetic run in fifty ended in another state."}, "notes": ["The moments are spins alone, and a site's is that within a sphere whose radius is about 0.4 of its atom's shortest bond.", "The values with spin–orbit coupling rest on a further run, with no atom moved and the spins started along c. All the others leave it out.", "Moments that are too large can reverse the polarisation's sign, as they do in iron.", "In our tests r²SCAN made most magnetic metals' net moments too large, a few by over half. A weak moment can be several times too large, and even a large one may not be real.", "r²SCAN puts the magnetic metals Cr, Fe and Co too low in energy beside many of their compounds, so this crystal's energy above the hull may be too high."], "caution": "Some of these results are doubtful; see the notes after them.", "structure": {"cell": {"a": 3.788, "c": 3.751}, "sites": [["V", "2e", 0, 0.5, 0.5], ["Co", "1a", 0, 0, 0], ["Pt", "1c", 0.5, 0.5, 0], ["H", "1b", 0, 0, 0.5]], "relaxed_in": "r²SCAN", "starting_structure": "a calculated one from the Open Quantum Materials Database"}, "values": {"magnetic_order": "ferrimagnetic", "kind_of_order_is_decided_in_this_method": true, "net_moment_μB_per_formula_unit": 0.04, "magnetisation_T": 0.009, "site_moments_μB": {"V": [0.58, -0.58], "Co": [1.25, -1.18]}, "spin_polarisation_at_fermi_level_percent": -3, "with_spin_orbit": {"sizes_of_spin_moments_μB": {"V": 0.55, "Co": 1.19}}, "without_it_on_the_same_k_points": {"sizes_of_spin_moments_μB": {"V": 0.58, "Co": 1.2}}, "list_of_orders": [{"order": "spins opposed in all of the Co–Co pairs at 3.74 Å and half at 3.76 Å (no moment on V)", "energy_meV_per_magnetic_atom": -21}, {"order": "spins opposed in none of the Co–Co pairs at 3.74 Å and half at 3.76 Å (no moment on V)", "energy_meV_per_magnetic_atom": -11.4}, {"order": "spins opposed in all of the Co–Co pairs at 3.74 Å and none at 3.76 Å (no moment on V and 1.0 μB on Co)", "energy_meV_per_magnetic_atom": -4.0}, {"order": "parallel spins (0.1 μB on V and 0.8 μB on Co)", "energy_meV_per_magnetic_atom": 0}]}, "ground_state": {"method": "r²SCAN", "program": "dft", "energy_above_hull_meV_per_atom": 33}, "notes_on_the_results": {"notes": ["By their coarse meshes of k-points, the list's energies can be several meV off.", "The polarisation is averaged over about 0.1 eV, and is negative since it favours the minority spin.", "Spins are opposed in half of the Co–V pairs at 2.67 Å and in all of the V–V pairs at 2.68 Å.", "This is the lowest state found from seven collinear starts. The list's distances and energies, per V or Co atom, are from rougher runs with fewer k-points, on the structure relaxed from parallel spins. The order that ends lowest has half of Co–V at 2.65 Å, all of Co–Co at 3.74 Å and half at 3.76 Å opposed. With the two compared states relaxed and with the full k-points, this state lies 30 meV per V or Co atom below parallel spins. The list leaves out further states, from −3.8 up."]}}